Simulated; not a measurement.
{"formula": "SrSc4Au5", "space_group": "P4/mmm", "property": "relaxed structure and formation energy", "method": {"name": "r²SCAN", "program": "our DFT code", "known_error": "On alloys and other crystals with few anions or none in our tests, it missed measured formation enthalpies by 0.05 eV per atom and volumes by 1.5% on average. Its competing phases and elements may have used any of our builds. Put on one zero, their energies agreed within 0.13 meV per atom in nine of ten, but about one magnetic run in fifty ended in another state."}, "notes": ["A learned potential took the relaxation's first steps, and DFT finished it. No distortion of lower symmetry was looked for, except any that an order of spins or orbitals brings, so the crystal may be unstable against one.", "The values with spin–orbit coupling rest on a further run, with no atom moved. All the others leave it out. In our tests on six compounds, our DFT code and VASP differed by 0.01 eV per atom on average in the coupling's effect on the formation energy.", "The hull is built from a list of measured and predicted phases of these elements, in the same method. Most of those were relaxed by a learned potential and then loosely by DFT, which in a few left the potential's cell as it was.", "In our tests the cohesive energies of 22 transition metals missed by 0.4 eV per atom on average, and a compound carries its elements' errors in proportion.", "The states at the Fermi level are averaged over about 0.1 eV.", "A label such as Sc1 counts that element's sites, in the structure's order.", "The formation energy is relative to fcc Sr (ferromagnetic in r²SCAN, unlike the real metal; the moments lower that metal by about 8 meV per Sr atom), hcp Sc (ferromagnetic in r²SCAN, unlike the real metal; the moments lower that metal by about 40 meV per Sc atom) and fcc Au.", "Our list of phases has no other structure of this formula, so none was compared."], "values": {"formation_energy_eV_per_atom": -0.823, "energy_above_hull_meV_per_atom": 29, "cohesive_energy_eV_per_atom": 4.33, "band_gap_eV": 0.0, "states_at_fermi_level_per_eV_per_atom": 0.59, "unenhanced_sommerfeld_coefficient_mJ_per_K2_per_mol_of_atoms": 1.39, "density_g_per_cm3": 10.03, "volume_Å3_per_atom": 20.72, "magnetic_order": "none", "formation_energy_with_spin_orbit_eV_per_atom": -0.855, "band_gap_with_spin_orbit_eV": 0.0, "states_at_fermi_level_with_spin_orbit_per_eV_per_atom": 0.53, "dimensions_of_bonding": 3, "is_polar": false, "nearest_neighbours_Å": {"Sc–Au": 2.84, "Sr–Au": 3.33}, "neighbours": {"Sr": "8 Au at 3.33 Å and 4 Sr at 3.44 Å", "Sc1": "8 Au (4 at 2.84 and 4 at 2.96 Å) and 5 Sc (1 at 3.35 and 4 at 3.44 Å)", "Sc2": "8 Au (4 at 2.94 and 4 at 2.95 Å) and 6 Sc (1 at 3.31, 1 at 3.35 and 4 at 3.44 Å)", "Au1": "8 Sc at 2.94 Å and 6 Au (2 at 3.32 and 4 at 3.44 Å)", "Au2": "4 Sc at 2.84 Å, 5 Au (1 at 3.15 and 4 at 3.44 Å) and 4 Sr at 3.33 Å", "Au3": "8 Sc (4 at 2.95 and 4 at 2.96 Å) and 6 Au (1 at 3.15, 1 at 3.32 and 4 at 3.44 Å)"}, "shortest_distances_of_other_pairs_Å": {"Sr–Sc": 3.74}, "lowest_mixture_of_other_formulas": [{"formula": "ScAu", "space_group": "Cmcm", "share_of_atoms": 0.8, "formation_energy_eV_per_atom": -0.86, "structure_is_by_analogy": true}, {"formula": "SrAu", "space_group": "P2_1/m", "share_of_atoms": 0.2, "formation_energy_eV_per_atom": -0.822, "structure_is_from": "the Materials Project"}], "energy_above_that_mixture_meV_per_atom": 29}, "structure": {"cell": {"a": 3.443, "c": 17.477}, "sites": [["Sr", "1a", 0, 0, 0], ["Sc", "2g", 0, 0, 0.2137], ["Sc", "2g", 0, 0, 0.4053], ["Au", "1d", 0.5, 0.5, 0.5], ["Au", "2h", 0.5, 0.5, 0.1301], ["Au", "2h", 0.5, 0.5, 0.3103]], "relaxed_in": "r²SCAN", "before_relaxation": {"source": "a calculated one from the Alexandria database", "space_group": "P4/mmm", "cell": {"a": 3.468, "c": 17.573}, "sites": [["Sr", "1a", 0, 0, 0], ["Sc", "2g", 0, 0, 0.2134], ["Sc", "2g", 0, 0, 0.4049], ["Au", "1d", 0.5, 0.5, 0.5], ["Au", "2h", 0.5, 0.5, 0.1291], ["Au", "2h", 0.5, 0.5, 0.3102]]}}, "notes_on_the_results": {"notes": ["The ScAu in the mixture lies 5 meV per atom below a measured form, which is in space group Pm-3m (COD 1510291).", "No lower state came from starting with parallel or opposed spins."]}, "run_times": {"relaxation_and_ground_state": ["The learned potential PET-MAD, first guess at the structure, which DFT may not use (10 atoms): 12 s on 4 vCPUs (AMD EPYC).", "Our DFT code, r²SCAN single point, 10 runs (10 atoms): from 10 s (144 k-points, light settings) to 28 s (144 k-points, spin-polarised, light settings) on 4 vCPUs (AMD EPYC), summing to 3.0 min.", "Our DFT code, r²SCAN single point, 2 runs (20 atoms, 81 k-points, spin-polarised, light settings): 13 s each on 16 vCPUs (AMD EPYC).", "Our DFT code, r²SCAN relaxation, 2 runs (10 atoms): 11 s (256 k-points, 5 steps) and 13 s (392 k-points, 4 steps) on 16 vCPUs (AMD EPYC).", "Our DFT code, r²SCAN single point with band energies (10 atoms, 256 k-points, bands at 126 k-points): 11 s on 16 vCPUs (AMD EPYC).", "Our DFT code, r²SCAN single point with density of states (10 atoms, 98 k-points, 784-point k-mesh for the density of states): 25 s on 4 vCPUs (AMD EPYC).", "Our DFT code, r²SCAN+SOC single point with density of states (10 atoms, 98 k-points, 784-point k-mesh for the density of states): 27 s on 16 vCPUs (AMD EPYC).", "Together these used 38 vCPU-minutes."]}}